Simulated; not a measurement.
{"formula": "Na4Li5(BO3)3", "space_group": "C2/c", "property": "orbital make-up of the electronic states", "method": {"name": "r²SCAN, with Löwdin's projections of the states", "program": "our DFT code", "known_error": "In our tests on 61 crystals, our DFT code and VASP agreed within 0.05 eV on a centre and 1 point on a share nine times in ten, but another choice of orbitals often changes a share by 10 to 60% of itself, and typically moves a centre by 0.1 eV, or by 0.3 for an early metal's d and 0.7 for a metal's p."}, "notes": ["Our DFT code projects the states on free atoms' orbitals, made orthogonal by Löwdin's method, and our own script averages over energy, so counts and shares are approximate.", "A shell's centre is the mean energy of the middle 80% of its filled states, over all its element's atoms, and its marks are the means around their 10% and 90% points. Its count includes its share of the bonds, so a formally empty shell has one too.", "What a shell has below the lowest energy that is counted, as in the 2s bands of N, O and F, is left out, so its count can be short.", "Energies are from the valence-band top, and states are counted down to −12 eV. A shell may have gaps between its marks, so its centre is a mean and needn't be a level. Weight in a distant band can pull a mark far out, and the centre too.", "The shares of the highest filled and the lowest empty state are means over any states that are degenerate with them. Those within 0.3 eV can differ, since a flatter band nearby can outweigh that state.", "The remaining notes are on the crystal's structure and ground state.", "The gap in r²SCAN is typically 20 to 30% too narrow, by our tests."], "caution": "Some of these results are doubtful; see the notes after them.", "structure": {"cell": {"a": 12.366, "b": 7.299, "c": 9.73, "beta": 107.64}, "sites": [["Na", "8f", 0.1213, 0.2423, 0.0154], ["Na", "8f", 0.2217, 0.4448, 0.285], ["Li", "4e", 0, 0.2783, 0.25], ["Li", "8f", 0.0455, 0.0312, 0.6397], ["Li", "8f", 0.0929, 0.3899, 0.5116], ["B", "4e", 0, 0.6049, 0.25], ["B", "8f", 0.1676, 0.0844, 0.404], ["O", "4e", 0, 0.7929, 0.25], ["O", "8f", 0.0275, 0.4943, 0.6448], ["O", "8f", 0.088, 0.1205, 0.4765], ["O", "8f", 0.1455, 0.1463, 0.2632], ["O", "8f", 0.2365, 0.4853, 0.0291]], "relaxed_in": "r²SCAN", "starting_structure": "a measured one from the Crystallography Open Database"}, "values": {"filled_shells": {"B 2p": {"electrons_per_atom": 1.1, "centre_eV": -4.08, "lower_mark_eV": -4.7, "upper_mark_eV": -3.3}, "O 2p": {"electrons_per_atom": 5.2, "centre_eV": -2.38, "lower_mark_eV": -5.0, "upper_mark_eV": -0.5}}, "shares_within_0.3_eV_of_the_valence_band_top_percent": {"O 2p": 98, "the rest": 2}, "shares_within_0.3_eV_of_the_conduction_band_bottom_percent": {"O 2p": 3, "B 2p": 1, "the rest": 96}, "shares_of_the_highest_filled_state_percent": {"O 2p": 98, "the rest": 2}, "shares_of_the_lowest_empty_state_percent": {"O 2p": 1, "B 2p": 1, "the rest": 98}}, "ground_state": {"method": "r²SCAN", "program": "our DFT code", "energy_above_hull_meV_per_atom": 0, "magnetic_order": "none"}, "notes_on_the_results": {"notes": ["The rest of the states lies in shells that aren't named, such as most elements' outer s, or in no orbital, as between the atoms. At the conduction-band bottom it is so large that the named shells are a poor description. Most metals' empty p shells aren't projected on, so their neighbours' counts and shares take in part of that weight."]}, "run_times": {"this_property": ["Our DFT code, r²SCAN single point with density of states (42 atoms, 48 k-points, 486-point k-mesh for the density of states): 63 s on 16 vCPUs (AMD EPYC)."]}}